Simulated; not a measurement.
{"property": "binding of a point defect to a dislocation", "host": "ZnTe", "host_structure": "zinc-blende", "dislocation": "30° Shockley partial", "burgers_vector": "1/6⟨112⟩, 2.50 Å long", "line": "⟨110⟩", "glide_plane": "{111}", "core": "Te core", "form": "a bonding that the learned potential proposed", "defect": "Zn vacancy", "series": ["Substitutes for Zn, and its vacancy, at the 30° Shockley partial (Te core) in ZnTe, by defect", "Zn vacancy at the dislocations of ZnTe, by dislocation"], "definition": "The defect's energy in the perfect crystal less that at its best place found at the core, each over the same cell without it, so that a positive value means attraction. The defect is defined by the atoms added and removed, and may take any shape. The main value has the Fermi level at the middle of each method's own gap, and on each side the charge that HSE06 makes stable there, among those found. The cores' own bands keep their filling.", "cell": "A periodic cell of 576 atoms, 17.3 Å long along the line, has two straight dislocations of opposite sign, joined by a ribbon of intrinsic stacking fault. Each lies 21 Å from the nearest other, and the cell was strained to cancel its mean stress, except along the line. The two cores are chemically unlike, and can carry opposite charges, which shifts each one's electrostatic potential. One dislocation takes the defect.", "method": "Plane-wave PAW DFT in our DFT code, at 0 K, with no vibrations or spin–orbit coupling. Every run has a cutoff of 330 eV (the middle of its fade, and below the program's default for many elements), with our DFT code's larger frozen core for Te, and Gaussian smearing of 0.01 eV. r²SCAN relaxed the structures, at its own lattice. The values in HSE06 and a dielectric-dependent r²SCAN hybrid (12.7% exact exchange, which is 1/ε∞ in r²SCAN) are single points on those. Each supercell's energy follows our DFT code's search for lower electronic states, magnetic ones included. The reference is a perfect supercell of 576 atoms with the same length along the line. Forces are under 0.02 eV/Å, at the k-point (¼, ¼, ¼). Charged cells have Kumagai and Oba's correction, with r²SCAN's static permittivity (a mean of 10.5), and the two cells are aligned by the potential at the atoms farthest from the cores. A charge counts only where our own test finds its carriers bound to the defect, and not spread through the cell or along a core. A carrier that only a hybrid's own relaxation would trap is missed.", "search": "At the core the learned potential PET-MAD made 62 relaxations, from unlike sites and from random leaps. At each charge of the main search another learned potential relaxed 42 starts. In 160 more in all, a neighbour had filled the vacancy. DFT relaxed 60 structures: the lowest of those and some sites picked for their strain or bonding, and at other charges its own lowest and some with a bond opened, and some for their likeness to the crystal's best, and some in or beside the form in which the clean core traps a pair of carriers. The perfect crystal was searched likewise, with 9 in DFT.", "known_errors": "This kind of calculation missed its small check against measurements. In Si, r²SCAN binds neutral O 44% and neutral B 90% more strongly than measured, and neutral Au 53% more weakly, though measurements average over sites. A weaker check of sites, mostly against images of nitride alloys, passed with 9 of 10: in eight cases in GaN, AlN and diamond (four from one experiment) r²SCAN puts the solute on the observed side of the core, as its size alone would, and in GaN it picks the dislocation that gathers more Al, but not the one that gathers more Mg. Binding energies in other hosts, and the charge levels, are unchecked. In 15 repeats, a cell with 1.8 times the atoms changed r²SCAN's binding by 0.025 eV (3%) on average, and by up to 0.08 eV (20%) for a charged dopant in GaAs. In 5, a longer line changed it by 0.016 eV (1%) on average. In 29 random cases, two searches from different seeds, one twice as wide and neither with exchanges of atoms, gave main values within 0.05 eV in 25. For a vacancy and an interstitial in SiC they differed by 0.6 and 0.7 eV (19 and 66%). In 6 cases the energy at some charge differed by over 0.1 eV, so the other charges and the levels are less sure. On 67 bindings in 14 semiconductors, r²SCAN in VASP differed by 0.024 eV (2%) on average, and at most by 0.18 eV (43%), for Cu in InP. That leaves out five in which VASP ended in another spin state, and those in which it gave no value. In 58 tests of r²SCAN, PBEsol and RPBE on small cells, these settings gave forces within 0.5% of those at 600 eV with the default cores.", "doubts": ["Some of these results are doubtful; see the notes after them."], "charge": {"at_the_core": 0, "in_the_perfect_crystal": -2}, "binding_energy_eV": {"r²SCAN": 0.07, "HSE06": 0.3, "dielectric-dependent r²SCAN hybrid": 0.12}, "by_charge": {"+3": {"r²SCAN at the core": "4 Te at 2.22–2.92 Å from the defect's middle, 1.0 μB, but not stable while the clean core is neutral, so the core itself may hold these carriers", "r²SCAN in the perfect crystal": "not calculated"}, "+2": {"r²SCAN at the core": "4 Te at 2.21–2.92 Å from the defect's middle, 0.0 μB, but not stable while the clean core is neutral, so the core itself may hold these carriers", "r²SCAN in the perfect crystal": "4 Te at 2.48–2.50 Å from the defect's middle, 0.0 μB, and metastable, as freeing carriers to a band gains 0.11 eV"}, "+1": {"r²SCAN at the core": "4 Te at 2.32–2.89 Å from the defect's middle, 1.0 μB, but not stable while the clean core is neutral, so the core itself may hold these carriers", "r²SCAN in the perfect crystal": "leaves holes in a band"}, "0": {"r²SCAN at the core": "4 Te at 2.42–2.82 Å from the defect's middle, 0.0 μB", "r²SCAN in the perfect crystal": "4 Te at 2.47–2.49 Å from the defect's middle, 0.0 μB", "binding_eV": {"r²SCAN": 1.44, "HSE06": 1.98}}, "−1": {"r²SCAN at the core": "4 Te at 2.46–2.60 Å from the defect's middle, 1.0 μB", "r²SCAN in the perfect crystal": "4 Te at 2.48–2.51 Å from the defect's middle, 1.0 μB"}, "−2": {"r²SCAN at the core": "4 Te at 2.41–2.70 Å from the defect's middle, 0.0 μB", "r²SCAN in the perfect crystal": "4 Te at 2.48 Å from the defect's middle, 0.0 μB"}}, "charge_levels": {"about": "Transitions between the charges that count, in eV above the perfect crystal's valence edge, so with no shallow, hydrogen-like ones. HSE06 has only the charges that r²SCAN makes stable, or nearly so, in or near its gap, at the core or in the crystal. The core's are given only within the window in which the clean core stays neutral, as judged by the clean array's bands and by opening or forming a bond to trap two carriers, with like trials of one. Here it's narrowed by a deeper trap, which separate runs found by relaxing a guest's charged form without the guest.", "r²SCAN": {"crystal's_gap": 1.8, "in_the_perfect_crystal": {"0/−1": 0.11}, "window": [0.48, 1.64], "at_the_core": {"0/−2": 1.05}, "binding_eV_with_the_Fermi_level_at_the_window's_ends": [0.91]}, "HSE06": {"crystal's_gap": 2.24, "in_the_perfect_crystal": {"0/−1": 0.15}, "window": [0.8, 2.08], "at_the_core": {"0/−2": 1.42}, "binding_eV_with_the_Fermi_level_at_the_window's_ends": [0.95, -0.3]}}, "by_place": {"about": "r²SCAN's binding at each unlike place that it relaxed, with the charge −2 there and in the perfect crystal.", "columns": ["x from the core's middle (Å)", "y", "the clean site's volume (% over the crystal's)", "nearest atoms", "binding (eV)"], "rows": [[11.7, -10.1, 0.0, "4 Te at 2.47–2.48 Å from the defect's middle", 0.01, "between the dislocations"], [2.3, 3.8, 4.3, "4 Te at 2.41–2.70 Å from the defect's middle"], [-1.5, 3.8, 3.4, "4 Te at 2.43–2.73 Å from the defect's middle"], [2.3, 3.9, 1.5, "4 Te at 2.42–2.69 Å from the defect's middle"], [3.9, 0.4, -0.9, "4 Te at 2.42–2.58 Å from the defect's middle"], [-4.0, 0.4, -1.1, "4 Te at 1.88–2.95 Å from the defect's middle"], [3.9, 0.4, -0.8, "4 Te at 2.34–2.62 Å from the defect's middle"], [-4.4, 0.4, -1.1, "4 Te at 2.33–2.62 Å from the defect's middle"], [-2.0, "4 Te at 2.40–2.69 Å from the defect's middle"], [-0.8, -2.2, "4 Te at 2.38–2.70 Å from the defect's middle"]]}, "structures_in_r²SCAN": {"about": "Of the main states. Atoms are given in Å from the middle of the defect, with z along the line, and at the core y normal to {111}. The crystal's nearest neighbours are 2.65 Å apart.", "clean_core": {"period_ang": 8.65, "in_8.65_ang_of_line": {"rings_of_3_4_5_or_7_atoms": {"4": 1}, "atoms_without_their_four_usual_neighbours": {"Te bonded to 3 Zn": 2}}, "shortest_and_longest_bonds_ang": {"Zn–Te": [2.56, 2.75]}, "least_and_greatest_bond_angle_deg": [84, 134]}, "at_the_core": {"ang_from_the_core's_middle": 3.6, "side": "level with its middle", "clean_site's_Voronoi_volume_percent_over_the_crystal's": -0.9, "clean_site's_neighbours": {"Te": 4}, "nearest_atoms": "4 Te at 2.42–2.82 Å from the defect's middle", "ang_off_its_site": 0.47, "host_atoms_that_moved_over_0.3_bonds": 3, "moment_added_to_the_cell_muB": 0.0, "atoms": ["Te -1.91 -0.92 1.16", "Te -0.04 2.48 -0.78", "Te 1.69 -0.92 1.80", "Te 1.55 -0.75 -2.23", "Zn -1.26 3.44 1.27", "Zn -1.91 -3.49 0.41", "Zn 0.61 -0.03 3.97", "Zn 2.39 3.46 -0.65", "Zn 1.77 -3.33 -2.21", "Zn -4.31 0.04 0.79", "Te 0.06 2.59 3.56", "Zn 0.44 -0.02 -4.46", "Zn 4.09 -0.02 1.84", "Zn 1.88 -3.46 2.16", "Te -1.91 -1.06 4.00", "Te -0.72 -4.25 -1.89", "Zn 3.99 0.00 -2.51", "Zn -1.21 3.53 -2.88"]}, "in_the_perfect_crystal": {"nearest_atoms": "4 Te at 2.48 Å from the defect's middle", "ang_off_its_site": 0.0, "host_atoms_that_moved_over_0.3_bonds": 0, "moment_added_to_the_cell_muB": 0.0, "charge_correction_eV": 0.26, "atoms": ["Te 1.17 -0.83 2.02", "Te 1.17 -0.83 -2.02", "Te 0.00 2.48 0.00", "Te -2.34 -0.83 0.00", "Zn 2.37 3.50 0.00", "Zn -1.18 3.50 2.06", "Zn -1.18 3.50 -2.06", "Zn -3.70 -0.05 -2.06", "Zn -2.51 -3.40 0.00", "Zn -3.70 -0.05 2.06", "Zn 3.63 -0.05 2.18", "Zn 1.26 -3.40 2.18", "Zn 3.63 -0.05 -2.18", "Zn 1.26 -3.40 -2.18", "Zn 0.08 -0.05 4.23", "Zn 0.08 -0.05 -4.23"]}}, "notes_on_the_results": {"doubts": ["Atoms over two bonds from the defect moved by up to 1.5 Å, so the core has shifted or been rebuilt, and the value holds for one defect in each 17 Å of line."]}, "run_times": ["r²SCAN relaxation of the host alone in the dipole's cell, with a search for lower electronic states, in our DFT code (576 atoms): 57 s on one H100.", "a search of a defect's sites and shapes, with the learned potential PET-MAD, 2 runs (576 atoms): 230 to 272 s each on 16 vCPUs (AMD EPYC 9755).", "r²SCAN relaxation of the defect in the dipole's cell, with a search for lower electronic states, in our DFT code, 60 runs (575 atoms): 53 to 381 s each on one H100.", "relaxations with a learned potential, and not DFT, 20 runs (575 atoms): 2 to 12 s each on one shared H100.", "HSE06 single point of the defect in the dipole's cell, with a search for lower electronic states, in our DFT code, 5 runs (575 atoms): 121 to 159 s each on one H100.", "HSE06 single point of the host alone in the dipole's cell, with a search for lower electronic states, in our DFT code (576 atoms): 124 s on one H100.", "r²SCAN relaxation of carriers that the clean core traps, in the dipole's cell, with a search for lower electronic states, in our DFT code, 7 runs (576 atoms): 152 to 400 s each on one H100.", "HSE06 single point of carriers that the clean core traps, in the dipole's cell, with a search for lower electronic states, in our DFT code, 2 runs (576 atoms): 153 to 161 s each on one H100.", "dielectric-dependent r²SCAN hybrid single point of the defect in the dipole's cell, with a search for lower electronic states, in our DFT code (575 atoms): 187 s on one H100.", "dielectric-dependent r²SCAN hybrid single point of the host alone in the dipole's cell, with a search for lower electronic states, in our DFT code (576 atoms): 190 s on one H100.", "r²SCAN relaxation of the host alone in the perfect supercell, with a search for lower electronic states, in our DFT code (576 atoms): 49 s on one H100.", "r²SCAN relaxation of the defect in the perfect supercell, with a search for lower electronic states, in our DFT code, 9 runs (575 atoms): 53 to 329 s each on one H100.", "HSE06 single point of the defect in the perfect supercell, with a search for lower electronic states, in our DFT code, 4 runs (575 atoms): 137 to 1,157 s each on one H100.", "HSE06 single point of the host alone in the perfect supercell, with a search for lower electronic states, in our DFT code (576 atoms): 127 s on one H100.", "dielectric-dependent r²SCAN hybrid single point of the defect in the perfect supercell, with a search for lower electronic states, in our DFT code (575 atoms): 205 s on one H100.", "dielectric-dependent r²SCAN hybrid single point of the host alone in the perfect supercell, with a search for lower electronic states, in our DFT code (576 atoms): 191 s on one H100."]}